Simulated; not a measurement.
{"formula": "Cr2Rh3", "space_group": "I4/mmm", "property": "orbital make-up of the electronic states", "method": {"name": "r²SCAN, with Löwdin's projections of the states", "program": "our DFT code", "known_error": "In our tests on 61 crystals, our DFT code and VASP agreed within 0.05 eV on a centre and 1 point on a share nine times in ten, but another choice of orbitals often changes a share by 10 to 60% of itself, and typically moves a centre by 0.1 eV, or by 0.3 for an early metal's d and 0.7 for a metal's p."}, "notes": ["Our DFT code projects the states on free atoms' orbitals, made orthogonal by Löwdin's method, and our own script averages over energy, so counts and shares are approximate.", "A shell's centre is the mean energy of the middle 80% of its filled states, over all its element's atoms, and its marks are the means around their 10% and 90% points. Its count includes its share of the bonds, so a formally empty shell has one too.", "Energies are from the Fermi level, and states are counted down to −12 eV, or −17 for Cr 3d. A shell may have gaps between its marks, so its centre is a mean and needn't be a level. Weight in a distant band can pull a mark far out, and the centre too.", "Densities of states are of both spins, and are converged to about 5%, except beside narrow peaks and in dips. Those at the Fermi level are averaged over about 0.1 eV, so beside a steep edge they take in its tail.", "The rest of the states lies in shells that aren't named, such as most elements' outer s, or in no orbital, as between the atoms. Most metals' empty p shells aren't projected on, so their neighbours' counts and shares take in part of that weight.", "The remaining notes are on the crystal's structure and ground state.", "r²SCAN puts the magnetic metals Cr, Fe and Co too low in energy beside many of their compounds, so one that has been made can seem unstable, most of all where that element is among its competing phases.", "r²SCAN can give a metal moments that are too large, or that the real one lacks, and can choose the wrong order.", "r²SCAN's large moments on Cr made several metals' volumes over 5% too large in our tests."], "values": {"filled_shells": {"Cr 3d": {"electrons_per_atom": 4.9, "centre_eV": -1.97, "lower_mark_eV": -4.3, "upper_mark_eV": -0.4}, "Rh 4d": {"electrons_per_atom": 8.2, "centre_eV": -2.82, "lower_mark_eV": -4.9, "upper_mark_eV": -0.7}}, "states_at_the_fermi_level_per_eV_per_atom": 1.01, "mean_states_per_eV_per_atom_in_ranges_from_the_fermi_level": {"−1.5 to 0 eV": 1.49, "−0.3 to 0 eV": 1.18, "0 to 0.3 eV": 0.9, "0 to 1.5 eV": 0.72}, "shares_at_the_fermi_level_percent": {"Rh 4d": 54, "Cr 3d": 33, "the rest": 13}, "states_at_the_fermi_level_per_eV_per_atom_of_its_element": {"Cr 3d": 0.83, "Rh 4d": 0.91}}, "structure": {"cell": {"a": 2.695, "c": 18.638}, "sites": [["Cr", "4e", 0, 0, 0.4008], ["Rh", "2a", 0, 0, 0], ["Rh", "4e", 0, 0, 0.1976]], "relaxed_in": "r²SCAN", "starting_structure": "a calculated one from the Alexandria database"}, "ground_state": {"method": "r²SCAN", "program": "our DFT code", "energy_above_hull_meV_per_atom": 30, "magnetic_order": "antiferromagnetic"}, "notes_on_the_results": {"notes": ["Within 1.5 eV of the Fermi level the density of states, per eV and atom and averaged over about 0.1 eV, is highest (1.77) at −0.80 eV. Within 1.5 eV of the Fermi level it is lowest (0.42) at the upper end of that range."]}, "run_times": {"this_property": ["Our DFT code, r²SCAN single point with density of states (10 atoms, 900 k-points, 5,508-point k-mesh for the density of states, spin-polarised): 71 s on 16 vCPUs (AMD EPYC)."]}}